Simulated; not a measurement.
{"formula": "Rb2CaGeI6", "space_group": "Fm-3m", "property": "band gap", "method": {"name": "HSE06, without phonons or spin–orbit coupling, but for the values that name the coupling", "program": "dft", "known_error": "In our tests on 31 oxides and halides of Zn, Cd, Ga, In, Ge, Sn or Sb, HSE06's gap was nearly always narrower than the measured one, by 0.55 eV on average."}, "notes": ["The change that spin–orbit coupling makes to the gap is from HSE06 made self-consistent with it."], "values": {"band_gap_eV": 3.38, "gap_type": "direct", "valence_top_at": "L", "conduction_bottom_at": "L", "least_direct_gap_eV": 3.38, "band_gap_with_spin_orbit_eV": 3.19, "least_direct_gap_with_spin_orbit_eV": 3.19}, "structure": {"cell": {"a": 11.983}, "sites": [["Rb", "8c", 0.25, 0.25, 0.25], ["Ca", "4a", 0, 0, 0], ["Ge", "4b", 0.5, 0.5, 0.5], ["I", "24e", 0.2545, 0, 0]], "relaxed_in": "r²SCAN+rVV10", "starting_structure": "a calculated one from the Alexandria database"}, "ground_state": {"method": "r²SCAN+rVV10", "program": "dft", "energy_above_hull_meV_per_atom": 80, "band_gap_eV": 2.97, "band_gap_with_spin_orbit_eV": 2.78, "magnetic_order": "none"}, "run_times": {"this_property": ["HSE06 single point with band energies, 2 runs (10 atoms, 3×3×3 k-mesh): 19 s (bands at 3 k-points) and 20 s (bands at 1 k-point) on 16 vCPUs (Intel Xeon).", "HSE06 single point (10 atoms, 2×2×2 k-mesh): 7 s on 16 vCPUs (Intel Xeon).", "HSE06+SOC single point (10 atoms, 2×2×2 k-mesh): 56 s on 16 vCPUs (Intel Xeon).", "Together these used 27 vCPU-minutes."]}}